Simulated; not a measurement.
{"formula": "TiTaN", "space_group": "P3m1", "property": "band gap", "method": {"name": "HSE06, without phonons or spin–orbit coupling, but for the values that name the coupling", "program": "dft", "known_error": "In our tests HSE06 closed several narrow gaps, of up to 0.3 eV, and an optical one of 0.75 eV. A zero can also be false where the real crystal has a lower symmetry."}, "notes": ["The calculation keeps the crystal's symmetry, so it could miss a gap that needs orbitals or charges to order, or atoms to pair."], "structure": {"cell": {"a": 3.026, "c": 4.837}, "sites": [["Ti", "1a", 0, 0, 0], ["Ta", "1b", "1/3", "2/3", 0.4926], ["N", "1c", "2/3", "1/3", 0.7601]], "relaxed_in": "r²SCAN", "starting_structure": "a calculated one from the Alexandria database"}, "values": {"band_gap_eV": 0.0, "band_gap_with_spin_orbit_eV": 0.0}, "ground_state": {"method": "r²SCAN", "program": "dft", "energy_above_hull_meV_per_atom": 42, "band_gap_eV": 0.0, "band_gap_with_spin_orbit_eV": 0.0, "magnetic_order": "none"}, "notes_on_the_results": {"notes": ["When HSE06 is made self-consistent with spin–orbit coupling, there is still no gap."]}, "run_times": {"this_property": ["HSE06 single point with band energies (3 atoms, 450 k-points, bands at 5 k-points): 23 s on 16 vCPUs (AMD EPYC).", "HSE06 single point (3 atoms, 450 k-points): 10 s on 16 vCPUs (AMD EPYC).", "r²SCAN+SOC single point with band energies (3 atoms, 847 k-points, with a search for the band edges over many further k-points): 18 s on 4 vCPUs (AMD EPYC).", "HSE06+SOC single point with band energies (3 atoms, 450 k-points, bands at 3 k-points): 95 s on 16 vCPUs (AMD EPYC).", "Together these used 35 vCPU-minutes."]}}